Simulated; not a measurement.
{"fragment": "CHCHCH", "formula": "C3H3", "face": "tetragonal WSi₂(112)", "about": "Part of a network of reactions for the thermal atomic layer deposition of WSi2 on itself. The slab was cut from the crystal at rev-vdW-DF2's lattice (a = 3.226, c = 7.858 Å), and is 8.4 Å thick, with its lowest 57% of atoms held and Si outermost. In rev-vdW-DF2 it had the lowest surface energy of 19 endings of 9 low-index faces that aren't polar, each in its smallest cell, at chemical potentials midway between those of the film's equilibria with its two neighbouring solids. In rev-vdW-DF2's tests of this slab with Cl, CO and an adatom, a finer k-mesh than the energies' moved an energy of adsorption by up to 0.005 eV (0.3%), a wider cell (where the site was the same) by 0.04 eV (2.4%), and more held layers by 0.09 eV (5.5%), where the percentages are of those energies' mean size. Its outer atoms shift off their symmetric places, in patterns that lie within 0.02 eV a cell of one another. The film is taken to be this form of the crystal, though it may grow in another, or be amorphous.", "method": "Plane-wave PAW DFT. rev-vdW-DF2 made the structures and vibrations, from starts that learned potentials proposed, and r²SCAN+rVV10, optB88-vdW and RPBE are single points on those structures. optB88-vdW is close kin to rev-vdW-DF2, so their agreement shows little, and RPBE has no dispersion, so it binds large fragments too weakly. A star marks what is adsorbed. Each fragment is alone in its cell on a clean face, where a film that grows is crowded and rough. Energies are electronic, with no zero-point energy unless they say so. The slab is W24Si60, with its lowest 48 atoms held, in a cell of 1.24 nm² by 25 Å, with a dipole correction. Its k-mesh is 2×2 shifted for structures and 3×3 for energies, which are extrapolated from a Gaussian smearing of 0.2 eV. Each energy had a search for lower electronic states. rev-vdW-DF2's also tested for a magnet, and the other methods have spin only where it found one. Free molecules and solids were relaxed in rev-vdW-DF2 too, in cells and meshes of their own, and each method has one cutoff for them and the slab. Atoms count as bonded within 1.22 times the sum of their covalent radii plus 0.1 Å, and hollows of different stacking aren't told apart. Wavenumbers are with the slab held still, so by the reduced mass the stretch of a bond to one of its atoms is too low, by up to about half where that atom is much the lighter.", "search": "The learned potential PET-MAD relaxed 112 starts, which were made by docking it at random sites. It then tried 64 changes to the lowest. Another learned potential relaxed 144 more starts. DFT relaxed 5 of the proposed structures.", "known_errors": ["Against 9 binding energies of H, O and small molecules on Ru, Rh and Ir, derived from measurements, the mean absolute error was 0.33 eV (29% of the mean size) in rev-vdW-DF2, 0.49 (43%) in r²SCAN+rVV10, 0.33 (29%) in optB88-vdW and 0.29 (25%) in RPBE. In rev-vdW-DF2, all of them were too strong. RPBE's error is mostly that of NH₃ and two alkanes, which it binds too weakly or not at all. In rev-vdW-DF2, 7 differences between them of over 0.2 eV (0.61 on average) were 25% off, and 100% had the right sign. So rev-vdW-DF2 missed our pass mark (0.2 eV and 25%, with differences under 50% off and 85% right in sign). Trends between faces are barely tested. No measured case had a halogen, a precursor or a large ligand, or was on Mo or a compound.", "A random 75 early fragments were searched again, about three times as hard and from another seed. In rev-vdW-DF2 that found a state over 0.1 eV lower (3% of a mean formation energy) in 6 of them, by at most 0.8 eV. The larger ones among them had had about 50 to 65 starts on PET-MAD, where later ones have 112."], "first_starts_that_became_something_else_on_PET-MAD": {"cyclo[CHCHCH]*": 3, "CHCCH* + H*": 1}, "formation_energy_eV": {"reaction": "3 CH4(g) → CHCHCH* + 4.5 H2(g)", "rev-vdW-DF2": 3.05, "r²SCAN+rVV10": 3.33, "optB88-vdW": 3.02, "RPBE": 3.92, "range": "0.90 eV, 27% of their mean size (0.31 eV without RPBE)", "signs": "agree"}, "in_rev-vdW-DF2": {"bonded": "C to 1 Si and 1 W; C to 1 Si", "bonds_to_the_slab_Å": {"C1–Si(s)": [1.86], "C1–W(s)": [2.31], "C5–Si(s)": [1.89]}, "own_bonds_Å": {"C1–H2": 1.11, "C1–C3": 1.48, "C3–H4": 1.1, "C3–C5": 1.36, "C5–H6": 1.09}, "bader_charge_e": -1.59, "bader_charges_e": {"C1": -0.96, "H2": 0.04, "C3": -0.01, "H4": 0.03, "C5": -0.72, "H6": 0.03}, "work_function_eV": {"clean": 4.63, "with_it": 4.4}, "d_band_centre_of_the_bonded_atoms_when_clean_eV": -0.31, "largest_move_of_a_slab_atom_Å": 0.37, "poses_and_their_eV_above_it_on_the_structures_mesh": [["C to 1 Si and 1 W; C to 1 Si", 0.0], ["C to 2 Si; C to 1 Si", 0.08], ["C to 1 Si; C to 1 Si and 1 W", 0.35], ["C to 2 Si; C to 1 Si; C to 1 Si and 1 W", 0.36], ["C to 1 Si; C to 1 Si and 1 W", 0.41]], "structure_Å": "C1 0.00 0.00 0.98; H2 -1.00 0.41 1.23; C3 0.94 0.40 2.05; H4 0.68 0.07 3.07; C5 1.99 1.26 1.90; H6 2.54 1.57 2.79; W(s) 0.66 0.42 -1.20; Si(s) -0.48 -1.54 0.04; Si(s) 2.44 1.85 0.16"}, "run_times": ["a search for a fragment's poses with the learned potential PET-MAD (90 atoms): 478 s on 16 vCPUs (AMD EPYC).", "relaxations with a learned potential, and not DFT (90 atoms): 21 s on one shared H100.", "rev-vdW-DF2 relaxation of a slab, 6 runs (84 to 90 atoms): 26 to 163 s each on 16 vCPUs (AMD EPYC, Intel Xeon).", "rev-vdW-DF2 single point on a slab, with a search for lower electronic states, 4 runs (84 to 90 atoms): 16 to 226 s each on 16 vCPUs (AMD EPYC).", "r²SCAN+rVV10 single point on a slab, with a search for lower electronic states, 2 runs (84 to 90 atoms): 82 to 167 s each on 16 vCPUs (AMD EPYC, Intel Xeon).", "optB88-vdW single point on a slab, with a search for lower electronic states, 2 runs (84 to 90 atoms): 29 to 51 s each on 16 vCPUs (AMD EPYC).", "RPBE single point on a slab, with a search for lower electronic states, 2 runs (84 to 90 atoms): 19 to 46 s each on 16 vCPUs (AMD EPYC).", "rev-vdW-DF2 force constants of an adsorbate by finite differences in the DFT code (90 atoms): 374 s on 16 vCPUs (AMD EPYC)."]}